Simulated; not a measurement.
{"formula": "CaF2", "space_group": "Fm-3m", "property": "relaxed structure and ground state", "method": {"name": "r²SCAN+D3", "program": "dft", "in_general": "The crystal is relaxed with density functional theory in a plane-wave PAW code, using r²SCAN+D3, with spin. That is r²SCAN, a meta-GGA functional, with the D3(BJ) correction for dispersion forces. DFT starts from a learned potential's guess (PET-MAD or PET-OMat) where that lies near the starting structure, and from the starting structure too where the guess goes far. A few collinear magnetic orders are tried wherever a moment survives, and the relaxation keeps the starting symmetry unless such an order lowers it. All this is at 0 K, for perfectly ordered crystals, without zero-point energy, spin–orbit coupling or a Hubbard U. D3 adds an attraction between pairs of atoms, whose strength goes by their elements and their numbers of neighbours. It is used with Becke–Johnson damping and without its three-body term. D4 has one, but its pair terms differ too, since they depend on charges and have other fitted numbers. In the binding between layers, chains or molecules, that difference outweighed the triples in about half of 38 crystals that we compared. For some elements the pairs' strength can change abruptly with the number of neighbours, which put steps of up to 75 meV per atom in the energies of their measured crystals as we scaled the cells. Such steps turned up with Cr, Mn, Fe, Co, Ni, Ge, Mo, Tc, Ru, Pd, In, Sn, W, Re, Tl and Pb, though seldom with some of them."}, "structure": {"cell": {"a": 5.42}, "sites": [["Ca", "4a", 0, 0, 0], ["F", "8c", 0.25, 0.25, 0.25]], "relaxed_in": "r²SCAN+D3", "starting_structure": "a measured one from the Crystallography Open Database", "before_relaxation": {"space_group": "Fm-3m", "cell": {"a": 5.463}, "sites": [["Ca", "4a", 0, 0, 0], ["F", "8c", 0.25, 0.25, 0.25]]}}, "values": {"volume_Å3_per_atom": 13.27, "density_g_per_cm3": 3.26, "formation_energy_eV_per_atom": -4.285, "band_gap_eV": 8.1, "least_direct_gap_eV": 8.36, "magnetic_order": "none"}, "measured": ["Measured at 298 K: a = 5.463 Å (Schreyer et al., Journal of Applied Crystallography, 2014; COD 2300449). The relaxed volume is 2.3% smaller."], "notes_on_the_results": {"notes": ["Relaxed CaF₂: space group Fm-3m, 3 atoms in the primitive cell, 13.27 Å³ per atom, 3.26 g/cm³", "Neighbours: Ca has 8 F at 2.35 Å [CaF₈ cube]. F has 4 Ca at 2.35 Å. The shortest Ca–Ca distance is 3.83 Å.", "Formation energy: −4.285 eV per atom, from fcc Ca (space group Fm-3m) and F₂ molecules.", "Magnetism: no moments survive from a start with parallel spins.", "Band gap (r²SCAN+D3): 8.10 eV, indirect, from X to Γ. The least direct gap is 8.36 eV, at Γ."]}, "run_times": {"this_calculation": ["r²SCAN+D3 single point, 2 runs (3 atoms): 2 s (1,024 k-points) and 3 s (6×6×6 k-mesh, spin-polarised) on 4 vCPUs (Intel Xeon).", "r²SCAN+D3 relaxation (3 atoms, 6×6×6 k-mesh, 4 steps): 3 s on 4 vCPUs (Intel Xeon).", "r²SCAN+D3 single point with band energies, 2 runs (3 atoms, 6×6×6 k-mesh): 2 s (bands at 68 k-points) and 4 s (bands at 12 k-points) on 4 vCPUs (Intel Xeon).", "s-dftd3, D3 dispersion energies at several volumes (3 atoms): 1 s on 4 vCPUs (AMD EPYC).", "Together these used 60 vCPU-seconds."]}}